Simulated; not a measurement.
{"formula": "Sc5NiTe2", "space_group": "Pbam", "property": "electric field gradients and quadrupole couplings", "method": {"name": "r²SCAN", "program": "our DFT code", "known_error": "In our tests on 74 crystals, none a known magnet or with a U, 83 quadrupole couplings lay typically 10% from the measured ones, but small ones can be far off, and in four salts with nearly degenerate d orbitals Fe's Mössbauer splittings were mostly 1.6 to 3 times too large."}, "notes": ["The gradients are for atoms at rest. Vzz is the tensor's principal value of largest size. A coupling is the size of eQVzz/h, for the isotope's tabulated quadrupole moment Q (Stone, IAEA, INDC(NDS)-0833, 2021). A site's number counts its element's sites in the structure's order.", "Spin–orbit coupling is left out, which can move the gradients at and beside Te. In our tests it moved some heavy elements' by next to nothing, and Bi's in Bi₂Se₃ by over half.", "The gradient at Ni is less sure than the known error says. In our repeats of gradients over 0.3 × 10²¹ V/m² that passed our other checks, our DFT code's and VASP's sizes differed by over a quarter at 17 of 48 sites of Ni and 12 of 44 of Ir, against 4% of all others.", "The remaining notes are on the crystal's structure and ground state.", "r²SCAN can give a metal moments that are too large, or that the real one lacks, and can choose the wrong order."], "caution": "Some of these results are doubtful; see the notes after them.", "values": {"sites": {"Sc1": {"Vzz_1e21_V_per_m2": -1.37, "asymmetry": 0.11, "Vzz_axis": "at 89° to its shortest bond (to Te)", "isotope": "45Sc", "quadrupole_coupling_size_MHz": 7.31, "highest_NQR_line_MHz": 1.56}, "Sc2": {"Vzz_1e21_V_per_m2": -3.48, "asymmetry": 0.01, "Vzz_axis": "towards a neighbouring Ni", "isotope": "45Sc", "quadrupole_coupling_size_MHz": 18.5, "highest_NQR_line_MHz": 3.96}, "Sc3": {"Vzz_1e21_V_per_m2": 3.95, "asymmetry": 0.85, "Vzz_axis": "at 87° to its shortest bond (to Ni)", "isotope": "45Sc", "quadrupole_coupling_size_MHz": 21.0, "highest_NQR_line_MHz": 4.16}, "Ni": {"Vzz_1e21_V_per_m2": 3.94, "asymmetry": 0.49, "isotope": "61Ni", "quadrupole_coupling_size_MHz": 15.4, "highest_NQR_line_MHz": 8.01}, "Te": {"Vzz_1e21_V_per_m2": 2.94, "asymmetry": 0.89}}}, "structure": {"cell": {"a": 7.353, "b": 11.534, "c": 4.144}, "sites": [["Sc", "2a", 0, 0, 0], ["Sc", "4g", 0.1382, 0.306, 0], ["Sc", "4h", 0.1799, 0.5657, 0.5], ["Ni", "2c", 0, 0.5, 0], ["Te", "4h", 0.0667, 0.826, 0.5]], "relaxed_in": "r²SCAN", "starting_structure": "a calculated one from the Alexandria database"}, "ground_state": {"method": "r²SCAN", "program": "our DFT code", "energy_above_hull_meV_per_atom": 80, "magnetic_order": "antiferromagnetic"}, "notes_on_the_results": {"notes": ["At Ni and Te, a coarser mesh of k-points may change the gradient by up to a quarter, or by 0.04 × 10²¹ V/m² where it is small.", "The gradients are those of the magnetic state, whose order, uneven filling of the orbitals or slight distortion can give a site a gradient or an asymmetry that the structure's symmetry forbids. Where it makes a site's atoms differ, the largest is given. Vzz runs from −3.48 to −3.35 at Sc2 and from −2.86 to +2.94 at Te. An NQR line leaves out the hyperfine field of that order, which would split it.", "Where the asymmetry is near 1, Vzz's sign and axis say little."]}, "run_times": {"this_property": ["Our DFT code, r²SCAN single point with electric field gradients, 2 runs (32 atoms, spin-polarised): 3.4 min (84 k-points) and 6.1 min (162 k-points) on 16 vCPUs (Intel Xeon)."]}}